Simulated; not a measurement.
{"formula": "FeMoF5", "space_group": "C2/c", "property": "infrared spectrum", "method": {"name": "r²SCAN+U (U = 2.5 eV on Fe and 2.7 eV on Mo), from the harmonic vibrations at Γ and the Born charges, with those charges from Berry phases, and with the electronic permittivity in HSE06", "program": "dft", "known_error": "In our tests of r²SCAN on 200 measured infrared and Raman lines of 41 crystals, half of the frequencies were within 1.6% and nine in ten within 7%, soft ones worst, but no intensity was compared with a measurement; none of those tests was on a magnet."}, "notes": ["In our tests HSE06's electronic permittivity was 5% below the measured one in MnO, and 7 to 25% below PBEsol+U's in four oxides.", "By symmetry, the optical modes are 8Ag + 10Bg, seen in Raman spectra alone; and 10Au + 11Bu, seen in infrared spectra alone.", "Only a few kinds of bond are examined in naming a mode's motion, so it may also stretch others.", "The lines are at their harmonic, transverse frequencies, and a negative one is imaginary. Stability away from Γ wasn't calculated. Intensities are areas, averaged over directions and for a mole of the formula as it's written. A relative one has the largest as 100, and is null where symmetry forbids the line. Brackets give the direction of the field that is absorbed. Only the main shares of the kinetic energy are given.", "The remaining notes are on the crystal's structure and ground state.", "The gap in r²SCAN+U may be too narrow, but a U on Mo or W can also open a gap in a crystal that is really a metal.", "r²SCAN+U can choose the wrong magnetic order, or give one to a crystal that really has none."], "caution": "Some of these results are doubtful; see the notes after them.", "structure": {"cell": {"a": 8.738, "b": 6.626, "c": 7.745, "beta": 115.49}, "sites": [["Fe", "4e", 0, 0.4954, 0.25], ["Mo", "4a", 0, 0, 0], ["F", "4e", 0, 0.1063, 0.25], ["F", "8f", 0.0197, 0.3049, 0.9648], ["F", "8f", 0.2427, 0.4574, 0.36]], "relaxed_in": "r²SCAN+U (U = 2.5 eV on Fe and 2.7 eV on Mo)", "starting_structure": "a calculated one from the Alexandria database"}, "values": {"infrared_active_lines": 21, "strongest_line_cm-1": null, "as_calculated_for_the_unstable_structure": {"strongest_line_cm-1": 536, "its_intensity_km_per_mol": 791, "total_intensity_km_per_mol": 2190, "highest_polar_longitudinal_frequency_cm-1": 675, "lines": [{"frequency_cm-1": -39, "symmetry": "Bu (⊥ b)", "relative_intensity": 6, "raman_active": false, "kinetic_energy": "F 42%, Mo 31%, Fe 27%"}, {"frequency_cm-1": 28, "symmetry": "Bg", "relative_intensity": null, "raman_active": true, "kinetic_energy": "F 97%"}, {"frequency_cm-1": 43, "symmetry": "Bg", "relative_intensity": null, "raman_active": true, "kinetic_energy": "F 62%, Fe 38%"}, {"frequency_cm-1": 64, "symmetry": "Bg", "relative_intensity": null, "raman_active": true, "kinetic_energy": "F 84%, Fe 16%"}, {"frequency_cm-1": 88, "symmetry": "Ag", "relative_intensity": null, "raman_active": true, "kinetic_energy": "F 89%"}, {"frequency_cm-1": 115, "symmetry": "Au (∥ b)", "relative_intensity": 2, "raman_active": false, "kinetic_energy": "F 84%"}, {"frequency_cm-1": 115, "symmetry": "Ag", "relative_intensity": null, "raman_active": true, "kinetic_energy": "F 95%"}, {"frequency_cm-1": 127, "symmetry": "Bu (⊥ b)", "relative_intensity": 2, "raman_active": false, "kinetic_energy": "F 59%, Fe 26%"}, {"frequency_cm-1": 132, "symmetry": "Ag", "relative_intensity": null, "raman_active": true, "kinetic_energy": "Fe 52%, F 48%"}, {"frequency_cm-1": 144, "symmetry": "Bu (⊥ b)", "relative_intensity": 0, "raman_active": false, "kinetic_energy": "F 72%, Fe 17%"}, {"frequency_cm-1": 148, "symmetry": "Au (∥ b)", "relative_intensity": 10, "raman_active": false, "kinetic_energy": "F 53%, Fe 32%, Mo 15%"}, {"frequency_cm-1": 165, "symmetry": "Au (∥ b)", "relative_intensity": 0, "raman_active": false, "kinetic_energy": "F 66%, Mo 28%"}, {"frequency_cm-1": 168, "symmetry": "Au (∥ b)", "relative_intensity": 3, "raman_active": false, "kinetic_energy": "F 78%"}, {"frequency_cm-1": 169, "symmetry": "Bg", "relative_intensity": null, "raman_active": true, "kinetic_energy": "F 100%"}, {"frequency_cm-1": 171, "symmetry": "Bu (⊥ b)", "relative_intensity": 4, "raman_active": false, "kinetic_energy": "F 71%, Mo 28%"}, {"frequency_cm-1": 180, "symmetry": "Ag", "relative_intensity": null, "raman_active": true, "kinetic_energy": "F 100%"}, {"frequency_cm-1": 193, "symmetry": "Bg", "relative_intensity": null, "raman_active": true, "kinetic_energy": "F 85%"}, {"frequency_cm-1": 195, "symmetry": "Bu (⊥ b)", "relative_intensity": 1, "raman_active": false, "kinetic_energy": "F 96%"}, {"frequency_cm-1": 201, "symmetry": "Ag", "relative_intensity": null, "raman_active": true, "kinetic_energy": "F 68%, Fe 32%"}, {"frequency_cm-1": 212, "symmetry": "Bu (⊥ b)", "relative_intensity": 9, "raman_active": false, "kinetic_energy": "F 76%, Fe 16%"}, {"frequency_cm-1": 213, "symmetry": "Au (∥ b)", "relative_intensity": 1, "raman_active": false, "kinetic_energy": "F 66%, Mo 33%"}, {"frequency_cm-1": 257, "symmetry": "Bg", "relative_intensity": null, "raman_active": true, "kinetic_energy": "Fe 68%, F 32%"}, {"frequency_cm-1": 259, "symmetry": "Au (∥ b)", "relative_intensity": 3, "raman_active": false, "kinetic_energy": "F 66%, Mo 26%"}, {"frequency_cm-1": 266, "symmetry": "Au (∥ b)", "relative_intensity": 0, "raman_active": false, "kinetic_energy": "Mo 55%, F 36%"}, {"frequency_cm-1": 272, "symmetry": "Bu (⊥ b)", "relative_intensity": 13, "raman_active": false, "kinetic_energy": "F 53%, Mo 40%"}, {"frequency_cm-1": 279, "symmetry": "Ag", "relative_intensity": null, "raman_active": true, "kinetic_energy": "F 100%"}, {"frequency_cm-1": 281, "symmetry": "Bg", "relative_intensity": null, "raman_active": true, "kinetic_energy": "F 54%, Fe 46%"}, {"frequency_cm-1": 330, "symmetry": "Bu (⊥ b)", "relative_intensity": 0, "raman_active": false, "kinetic_energy": "Fe 46%, Mo 43%"}, {"frequency_cm-1": 394, "symmetry": "Au (∥ b)", "relative_intensity": 3, "raman_active": false, "kinetic_energy": "F 48%, Mo 48%"}, {"frequency_cm-1": 458, "symmetry": "Bu (⊥ b)", "relative_intensity": 19, "raman_active": false, "kinetic_energy": "F 78%, Mo 21%", "motion": "stretches Mo–F"}, {"frequency_cm-1": 460, "symmetry": "Au (∥ b)", "relative_intensity": 53, "raman_active": false, "kinetic_energy": "F 77%, Mo 23%", "motion": "stretches Mo–F"}, {"frequency_cm-1": 484, "symmetry": "Ag", "relative_intensity": null, "raman_active": true, "kinetic_energy": "F 99%", "motion": "stretches Mo–F and Fe–F"}, {"frequency_cm-1": 494, "symmetry": "Bg", "relative_intensity": null, "raman_active": true, "kinetic_energy": "F 99%", "motion": "stretches Mo–F and Fe–F"}, {"frequency_cm-1": 518, "symmetry": "Bu (⊥ b)", "relative_intensity": 39, "raman_active": false, "kinetic_energy": "F 84%, Mo 16%", "motion": "stretches Mo–F"}, {"frequency_cm-1": 536, "symmetry": "Bu (⊥ b)", "relative_intensity": 100, "raman_active": false, "kinetic_energy": "F 81%", "motion": "stretches Fe–F and Mo–F"}, {"frequency_cm-1": 553, "symmetry": "Bg", "relative_intensity": null, "raman_active": true, "kinetic_energy": "F 93%", "motion": "stretches Mo–F"}, {"frequency_cm-1": 563, "symmetry": "Au (∥ b)", "relative_intensity": 7, "raman_active": false, "kinetic_energy": "F 88%", "motion": "stretches Mo–F and Fe–F"}, {"frequency_cm-1": 597, "symmetry": "Ag", "relative_intensity": null, "raman_active": true, "kinetic_energy": "F 100%", "motion": "stretches Mo–F and Fe–F"}, {"frequency_cm-1": 630, "symmetry": "Bg", "relative_intensity": null, "raman_active": true, "kinetic_energy": "F 93%", "motion": "stretches Mo–F"}]}}, "ground_state": {"method": "r²SCAN+U", "program": "dft", "energy_above_hull_meV_per_atom": 61, "magnetic_order": "ferrimagnetic"}, "notes_on_the_results": {"notes": ["No line or strength counts as a value, since the structure is unstable.", "The Born charges, as means over directions and each element's atoms, are 2.50 for Fe, 3.38 for Mo and −1.18 for F. A line's dipole needn't follow from the mean Born charges, since their principal values run from −2.37 to −0.42 for F.", "An imaginary frequency means that in r²SCAN+U the crystal would distort along that vibration. Moving the atoms along the vibration at 39i cm⁻¹ would lower the space group to Cc."]}, "run_times": {"this_property": ["r²SCAN+U finite-difference Γ-point phonons with their ground state (14 atoms, 48 k-points, spin-polarised): 2.6 min on 16 vCPUs (AMD EPYC).", "r²SCAN+U single point with Berry-phase polarisation (14 atoms, 75 k-points, spin-polarised): 11 s on 4 vCPUs (AMD EPYC).", "r²SCAN+U single point with Berry-phase polarisation, 21 runs (14 atoms, 75 k-points, spin-polarised): 8 to 66 s each on 16 vCPUs, summing to 7.3 min.", "HSE06 single point (14 atoms, 16 k-points, spin-polarised): 72 s on 16 vCPUs (AMD EPYC).", "HSE06 DFPT permittivity and Born charges with their ground state (14 atoms, 16 k-points, further k-points of its own for the field's response, spin-polarised): 3.9 min on 16 vCPUs (Intel Xeon).", "Together these used 4.0 vCPU-hours."]}}